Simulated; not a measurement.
{"formula": "Sr5SeS4", "space_group": "C2/m", "property": "point defect", "of": {"defect": "S on Se's site"}, "method": {"name": "DD-RSH-CAM supercell at one k-point, with the atoms held where r²SCAN+rVV10 left them after a search in PBEsol, and corrected for its size", "program": "VASP 6.6.1, with our DFT code for the band gap and the permittivities, and pydefect 0.10.1 for the correction"}, "notes": ["Charges from +2 to −2 were calculated, in a supercell of 50 atoms whose images lie 10.5 Å apart. There, at one mean-value k-point, away from Γ, VASP relaxed 17 defect structures with PBEsol, and then, with r²SCAN+rVV10, the best at each charge that the defect held. A relaxation stops, often at its first step in the second functional, once it is predicted to gain under 4 meV more in the first or 8 meV in the second, and that gain is counted. One that runs out of steps may have up to 50 meV left. The size correction (after Kumagai and Oba) uses a static permittivity of 10.3.", "An electron that might trap itself beside it wasn't sought.", "The remaining notes are on the crystal's structure and ground state.", "The gap in r²SCAN+rVV10 is typically 20 to 30% too narrow, by our tests."], "caution": "Some of these results are doubtful; see the notes after them.", "values": {"stable_charges": null, "transition_levels": null}, "structure": {"cell": {"a": 14.216, "b": 4.285, "c": 10.502, "beta": 119.5}, "sites": [["Sr", "2a", 0, 0, 0], ["Sr", "4i", 0.2019, 0, 0.8045], ["Sr", "4i", 0.3969, 0, 0.6034], ["Se", "2c", 0, 0, 0.5], ["S", "4i", 0.2007, 0, 0.2981], ["S", "4i", 0.4008, 0, 0.0996]], "relaxed_in": "r²SCAN+rVV10", "starting_structure": "a calculated one from the Alexandria database"}, "ground_state": {"method": "r²SCAN+rVV10", "program": "our DFT code", "energy_above_hull_meV_per_atom": 5, "magnetic_order": "none"}, "notes_on_the_results": {"notes": ["VASP then ran DD-RSH-CAM on three of the defect's structures and on the perfect cell, with the atoms held. Those are the states that were stable in r²SCAN or might become so, and the hybrid hasn't tested any other charge. The valence-band top is the perfect cell's highest level, moved by r²SCAN's step from its k-point to the true top, and the gap of 4.1 eV is DD-RSH-CAM's by our DFT code. DD-RSH-CAM's share of exact exchange falls from 100% at short range to 23% at long range, which is the inverse of the crystal's electronic permittivity, and is half way between at 0.4 Å.", "Its levels in DD-RSH-CAM aren't settled, since at a charge of +1 a carrier has a wide orbital, which in so small a cell gains up to 0.4 eV too much by exchange with itself.", "Counting from the valence-band top, the study from r²SCAN+rVV10's energies, in HSE06's gap of 3.3 eV, has (+1/0) at 0.00 eV. That puts (+1/0) 3.29 eV below HSE06's conduction-band bottom. That study's energy at a charge of +1 isn't plain r²SCAN's, whose self-interaction tends to spread a carrier. The trapped hole's energy is taken from its orbital, as calculated in the same structure without that carrier.", "These further numbers aren't settled. By DD-RSH-CAM's own states, at +2, +1 and 0, (+2/+1) lies 0.03 eV above the valence-band top, and (+1/0) lies 0.03 eV above the valence-band top. The energy of so spread a hole depends on the cell. At its one k-point, the perfect crystal's highest filled level lies 0.23 eV below the valence-band top, and the hole gains up to 0.36 eV by exchange with itself."], "on_the_method": {"known_error": "This sort of defect wasn't checked systematically, but donors' levels deeper than 0.1 eV were 0.4 eV from measured ones on average, and anion vacancies' 0.2 eV."}}, "run_times": {"this_property": ["Our DFT code, r²SCAN DFPT permittivity and Born charges with their ground state (10 atoms, 36 k-points, further k-points of its own for the field's response): 18 s on 16 vCPUs (AMD EPYC).", "Our DFT code, RPA@r²SCAN dielectric matrix at one q-point with its ground state (10 atoms, 3 k-points, 1,161 empty bands, 150 eV screening cutoff): 21 s on 16 vCPUs (Intel Xeon).", "Our DFT code, DD-RSH-CAM single point (10 atoms, 36 k-points): 36 s on 16 vCPUs (AMD EPYC).", "Our DFT code, DD-RSH-CAM's screened stand-in single point with band energies (10 atoms, 36 k-points, bands at 1 k-point): 63 s on 16 vCPUs (AMD EPYC).", "Our DFT code, r²SCAN single point, 2 runs (10 atoms): 6 s (36 k-points) and 16 s (144 k-points) on 4 vCPUs (AMD EPYC).", "Our DFT code, r²SCAN single point with band energies (10 atoms, 36 k-points, bands at 86 k-points): 8 s on 16 vCPUs (AMD EPYC).", "Our DFT code, r²SCAN single point with band energies (10 atoms, 36 k-points, bands at 33 k-points): 13 s on 4 vCPUs (AMD EPYC).", "Our DFT code, HSE06 single point with band energies (10 atoms, 36 k-points, bands at 1 k-point): 43 s on 16 vCPUs (Intel Xeon).", "Our DFT code, r²SCAN single point with band energies (10 atoms, 81 k-points, bands at 4 k-points): 12 s on 4 vCPUs (Intel Xeon).", "Our DFT code, r²SCAN DFPT Γ-point phonons, permittivity and Born charges with their ground state (10 atoms, 36 k-points, further k-points of its own for the field's response): 22 s on 16 vCPUs (Intel Xeon).", "pydefect, finite-size charge corrections, 22 runs: 2 to 3 s each on 4 vCPUs (AMD EPYC), summing to 54 s.", "Its runs, timed or not, include those on the perfect crystal, and the semilocal search for the defect's structures."]}}